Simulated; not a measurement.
{"formula": "Sc3InO", "space_group": "Cmcm", "property": "relaxed structure and formation energy", "method": {"name": "r²SCAN", "program": "dft", "known_error": "On compounds other than oxides and halides in our tests, it missed measured formation enthalpies by 0.06 eV per atom and volumes by 1.6% on average. Its competing phases and elements may have used any of our builds. Put on one zero, their energies agreed within 0.13 meV per atom in nine of ten, but about one magnetic run in fifty ended in another state."}, "notes": ["A learned potential took the relaxation's first steps, and DFT finished it. No distortion of lower symmetry was looked for, except any that an order of spins or orbitals brings, so the crystal may be unstable against one.", "The hull is built from a list of measured and predicted phases of these elements, in the same method. Most of those were relaxed by a learned potential and then loosely by DFT, which in a few left the potential's cell as it was.", "In our tests the cohesive energies of 22 transition metals missed by 0.4 eV per atom on average, and a compound carries its elements' errors in proportion.", "The states at the Fermi level are averaged over about 0.1 eV.", "A label such as Sc1 counts that element's sites, in the structure's order.", "The formation energy is relative to hcp Sc (ferromagnetic in r²SCAN, unlike the real metal; the moments lower that metal by about 40 meV per Sc atom), tetragonal In and O₂ molecules."], "caution": "Some of these results are doubtful; see the notes after them.", "values": {"formation_energy_eV_per_atom": -1.541, "energy_above_hull_meV_per_atom": 71, "cohesive_energy_eV_per_atom": 5.01, "band_gap_eV": 0.0, "states_at_fermi_level_per_eV_per_atom": 0.38, "unenhanced_sommerfeld_coefficient_mJ_per_K2_per_mol_of_atoms": 0.91, "density_g_per_cm3": 4.71, "volume_Å3_per_atom": 18.75, "magnetic_order": "none", "dimensions_of_bonding": 3, "is_polar": false, "nearest_neighbours_Å": {"Sc–O": 2.06, "Sc–In": 3.01}, "neighbours": {"Sc1": "1 O at 2.06 Å, 4 In (2 at 3.01 and 2 at 3.04 Å) and 8 Sc (4 at 3.33 and 4 at 3.36 Å)", "Sc2": "2 O at 2.18 Å (94° apart), 8 Sc at 2.98 to 3.36 Å and 4 In (2 at 3.24 and 2 at 3.44 Å)", "In": "12 Sc at 3.01 to 3.44 Å", "O": "5 Sc (1 at 2.06 and 4 at 2.18 Å) [OSc₅ square pyramid]"}, "lowest_mixture_of_other_formulas": [{"formula": "Sc9In3O2", "space_group": "P-3m1", "share_of_atoms": 0.56, "formation_energy_eV_per_atom": -1.251, "structure_is_from": "Alexandria"}, {"formula": "Sc2In", "space_group": "P6_3/mmc", "share_of_atoms": 0.24, "formation_energy_eV_per_atom": -0.477, "structure_is_from": "the Materials Project"}, {"formula": "Sc2O3", "space_group": "Ia-3", "share_of_atoms": 0.2, "formation_energy_eV_per_atom": -3.857, "structure_is_from": "the Materials Project"}], "energy_above_that_mixture_meV_per_atom": 46}, "structure": {"cell": {"a": 6.074, "b": 10.273, "c": 6.01}, "sites": [["Sc", "4c", 0, 0.2466, 0.25], ["Sc", "8e", 0.2545, 0, 0], ["In", "4c", 0, 0.7642, 0.25], ["O", "4c", 0, 0.4475, 0.25]], "relaxed_in": "r²SCAN", "before_relaxation": {"source": "a calculated one from the Alexandria database", "space_group": "Cmcm", "cell": {"a": 6.11, "b": 10.307, "c": 6.046}, "sites": [["Sc", "4c", 0, 0.2457, 0.25], ["Sc", "8e", 0.2544, 0, 0], ["In", "4c", 0, 0.7636, 0.25], ["O", "4c", 0, 0.4473, 0.25]]}}, "notes_on_the_results": {"notes": ["The crystal lies 71 meV per atom above another structure of this formula, one from OQMD in space group Pm-3m. That structure has a formation energy of −1.612 eV per atom and 17.4 Å³ per atom, and is listed with 5 atoms in its primitive cell. On its own mesh of k-points, that structure's gap is zero in r²SCAN.", "No lower state came from starting with parallel or opposed spins."]}, "run_times": {"relaxation_and_ground_state": ["The learned potential PET-MAD, first guess at the structure, which DFT may not use (10 atoms): 12 s on 4 vCPUs (AMD EPYC).", "r²SCAN single point, 9 runs (10 atoms): from 8 s (216 k-points, light settings) to 26 s (480 k-points) on 4 vCPUs, summing to 2.3 min.", "r²SCAN single point, 3 runs (spin-polarised, light settings): from 12 s (10 atoms, 180 k-points) to 22 s (20 atoms, 108 k-points) on 16 vCPUs, summing to 47 s.", "r²SCAN relaxation (10 atoms, 192 k-points, 6 steps): 10 s on 16 vCPUs (AMD EPYC).", "r²SCAN single point with band energies (10 atoms, 240 k-points, bands at 250 k-points): 9 s on 16 vCPUs (AMD EPYC).", "Together these used 28 vCPU-minutes."]}}